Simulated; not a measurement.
{"formula": "Sr4Al3Si", "space_group": "Pmm2", "property": "orbital make-up of the electronic states", "method": {"name": "r²SCAN, with Löwdin's projections of the states", "program": "our DFT code", "known_error": "In our tests on 61 crystals, our DFT code and VASP agreed within 0.05 eV on a centre and 1 point on a share nine times in ten, but another choice of orbitals often changes a share by 10 to 60% of itself, and typically moves a centre by 0.1 eV, or by 0.3 for an early metal's d and 0.7 for a metal's p."}, "notes": ["Our DFT code projects the states on free atoms' orbitals, made orthogonal by Löwdin's method, and our own script averages over energy, so counts and shares are approximate.", "A shell's centre is the mean energy of the middle 80% of its filled states, over all its element's atoms, and its marks are the means around their 10% and 90% points. Its count includes its share of the bonds, so a formally empty shell has one too.", "Energies are from the Fermi level, and states are counted down to −17 eV. A shell may have gaps between its marks, so its centre is a mean and needn't be a level. Weight in a distant band can pull a mark far out, and the centre too.", "Densities of states are of both spins, and are converged to about 5%, except beside narrow peaks and in dips. Those at the Fermi level are averaged over about 0.1 eV, so beside a steep edge they take in its tail.", "The rest of the states lies in shells that aren't named, such as most elements' outer s, or in no orbital, as between the atoms. Most metals' empty p shells aren't projected on, so their neighbours' counts and shares take in part of that weight.", "The empty d shell of Sr is projected on for the shares, and not for the counts.", "The d shell of Sr is wide enough to take in part of the neighbours' states, so its weight at the Fermi level can be too high."], "caution": "The crystal's structure or ground state is in some doubt; see the notes after the results.", "structure": {"cell": {"a": 4.411, "b": 4.824, "c": 12.085}, "sites": [["Sr", "1a", 0, 0, 0], ["Sr", "1b", 0, 0.5, 0.4965], ["Sr", "1c", 0.5, 0, 0.2761], ["Sr", "1d", 0.5, 0.5, 0.7891], ["Al", "1a", 0, 0, 0.7007], ["Al", "1b", 0, 0.5, 0.1943], ["Al", "1c", 0.5, 0, 0.5836], ["Si", "1d", 0.5, 0.5, 0.0752]], "relaxed_in": "r²SCAN", "starting_structure": "a calculated one from the Alexandria database"}, "values": {"filled_shells": {"Al 3p": {"electrons_per_atom": 2.9, "centre_eV": -1.43, "lower_mark_eV": -4.5, "upper_mark_eV": -0.2}, "Si 3p": {"electrons_per_atom": 3.7, "centre_eV": -1.82, "lower_mark_eV": -4.2, "upper_mark_eV": -0.6}}, "states_at_the_fermi_level_per_eV_per_atom": 0.68, "mean_states_per_eV_per_atom_in_ranges_from_the_fermi_level": {"−1.5 to 0 eV": 0.7, "−0.3 to 0 eV": 0.75, "0 to 0.3 eV": 0.55, "0 to 1.5 eV": 0.58}, "shares_at_the_fermi_level_percent": {"Al 3p": 46, "Sr 4d": 41, "Si 3p": 5, "the rest": 7}, "states_at_the_fermi_level_per_eV_per_atom_of_its_element": {"Sr 4d": 0.56, "Al 3p": 0.84, "Si 3p": 0.3}}, "ground_state": {"method": "r²SCAN", "program": "our DFT code", "energy_above_hull_meV_per_atom": 51, "magnetic_order": "ferromagnetic", "kind_of_order_is_decided_in_this_method": false}, "notes_on_the_results": {"notes": ["Within 1.5 eV of the Fermi level the density of states, per eV and atom and averaged over about 0.1 eV, is highest (0.87) at −0.50 eV. It stays above half of that from −2.48 to +0.28 eV, which reaches beyond those 1.5 eV. Within 1.5 eV of the Fermi level it is lowest (0.38) at +0.45 eV.", "The remaining notes are on the crystal's structure and ground state.", "The magnetic order is undecided, since no order with opposed spins was tried. DFT often gives a metal weak moments that the real one lacks, so this one's may not be real."]}, "run_times": {"this_property": ["Our DFT code, r²SCAN single point with density of states, 4 runs (8 atoms, 1,260-point k-mesh for the density of states, spin-polarised): from 77 s to 3.9 min (both of those: 192 k-points) on 16 vCPUs, summing to 9.9 min.", "Of these, the runs added for the analysis of the shells (methods run: r²SCAN) used 92 vCPU-minutes.", "Of these, the runs added for the analysis of the Fermi level (methods run: r²SCAN) used 67 vCPU-minutes.", "A calculation may also rest on runs that weren't added for it."]}}